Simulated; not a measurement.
{"formula": "Ag3SbSe4", "space_group": "I-42m", "property": "Seebeck coefficient against doping and temperature", "of": {"carriers": "holes"}, "method": {"name": "Boltzmann equation at a constant relaxation time, on r²SCAN's bands with spin–orbit coupling and without rVV10", "program": "The DFT code and BoltzTraP2 26.3.1", "known_error": "In our tests on six undoped semimetals at 300 K, it had the wrong sign in four, and missed the measured coefficients by 9 to 177 μV/K. In later tests with the DFT code on ScAs and WSi₂, whose bands overlap by over 1 eV, it had the right signs, and missed their small coefficients by up to 7 μV/K. In our tests on 18 doped crystals with gaps under 1 eV in r²SCAN, it missed 76 measured coefficients by 24 μV/K in the median, and nine in ten by under 100."}, "notes": ["BoltzTraP2 interpolated the bands from 181 k-points that symmetry leaves distinct, and misses further points near the edges by about 2 meV.", "The undoped values hang on the gap, and the coefficient above all on the assumption that electrons and holes have the same relaxation time.", "Each mass is that of one parabolic band with as many holes and the same conductivity or Seebeck coefficient. Those are of the holes alone, and count the undoped crystal's own among them.", "The values without an axis are for grains of all orientations side by side.", "While one sign of carrier conducts, the coefficient depends on how the relaxation time changes with energy, and not on its length. The second set of values has scattering in proportion to the density of states, which in doped crystals missed measurements by more, nearly always falling short, and sometimes had the wrong sign.", "Doping only moves the Fermi level in the static crystal's bands, which is crude at 10²¹ per cm³. Phonon drag and polarons are left out, and whether the crystal can be so doped or so heated isn't calculated.", "The remaining notes are on the crystal's structure and ground state.", "r²SCAN+rVV10 puts Cu's and Ag's filled d levels too high, so such a compound's gap is typically 0.6 to 1.1 eV too narrow, and can close."], "caution": "Some of these results are doubtful; see the notes after them.", "values": {"net_doping_per_cm3": [1e+18, 1e+19, 1e+20, 1e+21], "seebeck_coefficient_microvolt_per_K": {"300 K": [-40, 162, 170, 69], "600 K": [-41, 36, 242, 126], "900 K": [-32, -4, 197, 162]}, "seebeck_coefficient_with_scattering_by_density_of_states_microvolt_per_K": {"300 K": [-47, -103, -106, 27], "600 K": [-27, -44, -121, 3], "900 K": [-15, -22, -70, -73]}, "seebeck_coefficient_by_axis_microvolt_per_K": {"a": {"300 K": [-44, 156, 171, 71], "600 K": [-44, 31, 244, 130], "900 K": [-44, -16, 195, 166]}, "c": {"300 K": [-33, 174, 168, 65], "600 K": [-33, 44, 238, 118], "900 K": [-6, 20, 202, 155]}}, "conductivity_over_relaxation_time_1e18_per_ohm_m_s": {"300 K": [0.49, 0.52, 3.3, 32], "600 K": [1.6, 1.4, 3.5, 30], "900 K": [3.3, 3.2, 4.2, 27]}, "conductivity_over_relaxation_time_by_axis_1e18_per_ohm_m_s": {"a": {"300 K": [0.49, 0.5, 3.2, 32], "600 K": [1.6, 1.4, 3.4, 30], "900 K": [3.4, 3.3, 4.1, 27]}, "c": {"300 K": [0.49, 0.55, 3.6, 33], "600 K": [1.6, 1.5, 3.7, 30], "900 K": [3.2, 3.1, 4.2, 27]}}, "undoped_seebeck_coefficient_microvolt_per_K": {"300 K": -63, "600 K": -48, "900 K": -35}, "undoped_seebeck_coefficient_with_scattering_by_density_of_states_microvolt_per_K": {"300 K": -37, "600 K": -25, "900 K": -14}, "undoped_seebeck_coefficient_by_axis_microvolt_per_K": {"a": {"300 K": -65, "600 K": -51, "900 K": -48}, "c": {"300 K": -59, "600 K": -41, "900 K": -9}}, "undoped_conductivity_over_relaxation_time_1e18_per_ohm_m_s": {"300 K": 0.55, "600 K": 1.6, "900 K": 3.3}, "undoped_conductivity_over_relaxation_time_by_axis_1e18_per_ohm_m_s": {"a": {"300 K": 0.55, "600 K": 1.6, "900 K": 3.4}, "c": {"300 K": 0.54, "600 K": 1.6, "900 K": 3.2}}, "undoped_carriers_of_each_sign_per_cm3": {"300 K": 1.4e+18, "600 K": 7.4e+18, "900 K": 2.7e+19}, "fermi_level_below_the_valence_band_top_eV": {"300 K": [-0.07, -0.03, 0.05, 0.21], "600 K": [-0.14, -0.11, 0.0, 0.18], "900 K": [-0.18, -0.16, -0.07, 0.15]}, "conductivity_mass_in_electron_masses": {"300 K": [0.85, 0.85, 0.85, 0.88], "600 K": [0.87, 0.87, 0.88, 0.94], "900 K": [0.96, 0.96, 0.96, 1.0]}, "seebeck_mass_in_electron_masses": {"300 K": [1.4, 1.4, 1.6, 2.4], "600 K": [1.9, 1.9, 2.0, 2.4], "900 K": [2.2, 2.2, 2.2, 2.3]}, "highest_power_factor_over_relaxation_time_1e10_W_per_m_K2_s": {"300 K": 15, "600 K": 47, "900 K": 71}, "doping_at_that_power_factor_per_cm3": {"300 K": 1e+21, "600 K": 1e+21, "900 K": 1e+21}, "seebeck_coefficient_at_that_power_factor_microvolt_per_K": {"300 K": 70, "600 K": 126, "900 K": 162}, "with_a_coefficient_of_at_least_100_microvolt_per_K": {"highest_power_factor_over_relaxation_time_1e10_W_per_m_K2_s": {"300 K": 14}, "doping_at_that_power_factor_per_cm3": {"300 K": 4e+20}, "seebeck_coefficient_at_that_power_factor_microvolt_per_K": {"300 K": 101}}, "gap_of_these_bands_eV": 0.0}, "structure": {"cell": {"a": 6.04, "c": 11.898}, "sites": [["Ag", "2a", 0, 0, 0], ["Ag", "4d", 0, 0.5, 0.25], ["Sb", "2b", 0, 0, 0.5], ["Se", "8i", 0.2414, 0.2414, 0.3765]], "relaxed_in": "r²SCAN+rVV10", "starting_structure": "a calculated one from the Alexandria database"}, "ground_state": {"method": "r²SCAN+rVV10", "program": "dft", "energy_above_hull_meV_per_atom": 52, "magnetic_order": "none"}, "notes_on_the_results": {"notes": ["The undoped crystal's own electrons and holes change the coefficient by 10 μV/K or more up to 10¹⁹ per cm³ at 300 K, up to 10²⁰ at 600 K and up to 10²⁰ at 900 K, and the second set's often at heavier doping and lower temperature too. Those values, of which some even have their sign reversed, hang on the gap, and on giving electrons and holes the same relaxation time. r²SCAN can close a real gap. HSE06 gives these bands a gap of 0.45 eV.", "The bands have next to no gap or overlap, against a gap or overlap of under 0.05 eV without spin–orbit coupling. A narrow gap or an overlap can change much with the method, and these results with it.", "Within 0.3 eV of their top, the valence bands have maxima at Γ (one valley), at Γ (one valley, 0.09 eV lower) and at Γ (one valley, 0.18 eV lower).", "If the real crystal has a gap, even HSE06 may leave it too narrow or closed, since the structure was relaxed without one, which can move the bonds that set it.", "The highest power factor is sought among the dopings of 10¹⁷ to 10²¹ per cm³ that give the coefficient the carriers' own sign, and leave the Fermi level within 0.5 eV of the gap. At 600 and 900 K it is still rising at one of those limits. At 300 K its coefficient is under 100 μV/K in size, so the carriers' own conduction of heat would leave a poor thermoelectric."]}, "run_times": {"this_property": ["r²SCAN single point, 2 runs (8 atoms): 9 s (75 k-points) and 23 s (432 k-points) on 4 vCPUs (AMD EPYC).", "r²SCAN single point with band energies, 2 runs (8 atoms, 200 k-points): 16 s (bands at 20 k-points) and 41 s (bands at 112 k-points) on 4 vCPUs (AMD EPYC).", "r²SCAN single point with band energies (8 atoms, 200 k-points, bands at 301 k-points): 26 s on 16 vCPUs (AMD EPYC).", "r²SCAN+SOC single point with band energies, 4 runs (8 atoms, 245 k-points): from 29 s (bands at 27 k-points) to 54 s (bands at 88 k-points) on 16 vCPUs (AMD EPYC), summing to 2.7 min.", "BoltzTraP2, band interpolation and Boltzmann transport (8 atoms, 12 bands, 181 irreducible k-points): 10 s on 4 vCPUs (AMD EPYC).", "BoltzTraP2, band interpolation and search for valleys (8 atoms, 12 bands, 181 irreducible k-points): 9 s on 4 vCPUs (AMD EPYC).", "Together these used 57 vCPU-minutes."]}}